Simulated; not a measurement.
{"formula": "YFe2", "space_group": "Fd-3m", "property": "relaxed structure and ground state", "method": {"name": "r²SCAN+D3", "program": "dft", "in_general": "The crystal is relaxed with density functional theory in a plane-wave PAW code, using r²SCAN+D3, with spin. That is r²SCAN, a meta-GGA functional, with the D3(BJ) correction for dispersion forces. DFT starts from a learned potential's guess (PET-MAD or PET-OMat) where that lies near the starting structure, and from the starting structure too where the guess goes far. A few collinear magnetic orders are tried wherever a moment survives, and the relaxation keeps the starting symmetry unless such an order lowers it. All this is at 0 K, for perfectly ordered crystals, without zero-point energy, spin–orbit coupling or a Hubbard U. D3 adds an attraction between pairs of atoms, whose strength goes by their elements and their numbers of neighbours. It is used with Becke–Johnson damping and without its three-body term. D4 has one, but its pair terms differ too, since they depend on charges and have other fitted numbers. In the binding between layers, chains or molecules, that difference outweighed the triples in about half of 38 crystals that we compared. For some elements the pairs' strength can change abruptly with the number of neighbours, which put steps of up to 75 meV per atom in the energies of their measured crystals as we scaled the cells. Such steps turned up with Cr, Mn, Fe, Co, Ni, Ge, Mo, Tc, Ru, Pd, In, Sn, W, Re, Tl and Pb, though seldom with some of them.", "caveats": ["In our tests, without D3, r²SCAN made most magnetic metals' net moments too large, a few by over half. A weak moment can be several times too large, and even a large one may not be real.", "r²SCAN puts the magnetic metals Cr, Fe and Co too low in energy beside many of their compounds, so one that has been made can seem unstable, most of all where that element is among its competing phases. In our tests, the formation energies of CoSb, Co₂P, Zr₂Co, HfCo₂, FeGe, FeSi and Cr₃Si lay about 0.1 to 0.2 eV per atom above measured ones, but those of Pt's alloys with Cr or Fe (CrPt₃, FePt, FePt₃ and Fe₃Pt) lay about as far below."]}, "notes": ["r²SCAN puts the magnetic metals Cr, Fe and Co too low in energy beside many of their compounds, so one that has been made can seem unstable, most of all where that element is among its competing phases. In our tests, the formation energies of CoSb, Co₂P, Zr₂Co, HfCo₂, FeGe, FeSi and Cr₃Si lay about 0.1 to 0.2 eV per atom above measured ones, but those of Pt's alloys with Cr or Fe (CrPt₃, FePt, FePt₃ and Fe₃Pt) lay about as far below.", "In our tests, without D3, r²SCAN made most magnetic metals' net moments too large, a few by over half. A weak moment can be several times too large, and even a large one may not be real.", "The dispersion term of r²SCAN+D3 can change abruptly with an atom's number of neighbours. As we scaled measured crystals' cells, this put steps of up to 43 meV per atom in the energies of some with Fe. We didn't check this crystal or its elements' references for such a step. One could make its cell and energy wrong."], "structure": {"origin_choice": 2, "cell": {"a": 7.316}, "sites": [["Y", "8a", 0.125, 0.125, 0.125], ["Fe", "16d", 0.5, 0.5, 0.5]], "relaxed_in": "r²SCAN+D3", "starting_structure": "a calculated one from the Materials Project", "before_relaxation": {"space_group": "Fd-3m", "origin_choice": 2, "cell": {"a": 7.349}, "sites": [["Y", "8a", 0.125, 0.125, 0.125], ["Fe", "16d", 0.5, 0.5, 0.5]]}}, "values": {"volume_Å3_per_atom": 16.32, "density_g_per_cm3": 6.8, "formation_energy_eV_per_atom": 0.03, "band_gap_eV": 0.0, "magnetic_order": "ferrimagnetic", "net_spin_moment_μB_per_formula_unit": 3.68, "largest_atomic_spin_moment_μB": 2.55}, "notes_on_the_results": {"notes": ["Relaxed YFe₂: space group Fd-3m, 6 atoms in the primitive cell, 16.32 Å³ per atom, 6.80 g/cm³", "Neighbours: Y has 12 Fe at 3.03 Å and 4 Y at 3.17 Å. Fe has 6 Fe at 2.59 Å and 6 Y at 3.03 Å [icosahedron].", "Formation energy: 0.030 eV per atom, from hcp Y (space group P6_3/mmc, ferromagnetic in r²SCAN+D3, unlike the real metal; the moments lower it by about 40 meV per atom) and ferromagnetic bcc Fe (space group Im-3m).", "Magnetism: ferrimagnetic, with a net moment of 3.68 μB per formula unit (μ₀M = 0.876 T). The moments within atomic spheres, whose radii are about 0.4 of each atom's shortest bond and so grow with it, are Y −0.55, Fe 2.55 μB.", "This is the lowest state found from seven collinear starts. On the structure relaxed from parallel spins, rougher runs with fewer k-points give the states these energies in meV per Fe, by the share of Fe–Fe pairs that are opposed: parallel on Fe with Y opposed, 0; 1/4 at 2.59 Å and half at 4.48 Å, +124; 1/3 at 2.59 Å and 2/3 at 4.48 Å, +162; 2/3 at 2.59 Å and 1/3 at 4.48 Å, +305. With each relaxed and with the full k-points, the best other state whose large spins aren't parallel lies 87 meV per Fe higher. The list leaves out further states, from +325 up.", "Band gap (r²SCAN+D3): none, so it is a metal. The density of states at the Fermi level, averaged over about 0.1 eV, is 1.06 per eV per atom. Its spin polarisation is 72%, in favour of the minority spin."]}, "run_times": {"this_calculation": ["r²SCAN+D3 single point, 2 runs (6 atoms, spin-polarised): 5 s (5×5×5 k-mesh) and 6 s (7×7×7 k-mesh, light settings) on 4 vCPUs (AMD EPYC).", "r²SCAN+D3 relaxation (6 atoms, 432 k-points, spin-polarised, 5 steps): 10 s on 4 vCPUs (AMD EPYC).", "r²SCAN+D3 relaxation, 2 runs (12 atoms, spin-polarised): 18 s (245 k-points, 5 steps) and 20 s (196 k-points, 7 steps) on 16 vCPUs (AMD EPYC).", "r²SCAN+D3 single point, 9 runs: from 4 s (6 atoms, 7×7×7 k-mesh, light settings) to 28 s (12 atoms, 216 k-points, spin-polarised, light settings) on 4 vCPUs, summing to 1.9 min.", "r²SCAN+D3 single point (12 atoms, 500 k-points, spin-polarised): 16 s on 16 vCPUs (Intel Xeon).", "r²SCAN+D3 single point with band energies (6 atoms, 1,024 k-points, bands at 96 k-points, spin-polarised): 18 s on 4 vCPUs (Intel Xeon).", "s-dftd3, D3 dispersion energies at several volumes (6 atoms): 1 s on 4 vCPUs (AMD EPYC).", "Together these used 25 vCPU-minutes."]}}